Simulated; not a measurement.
{"formula": "V3GeC", "space_group": "Cmcm", "property": "shifts of the vibrations at Γ with pressure", "method": {"name": "harmonic modes at Γ, from force constants by perturbation theory in r²SCAN, in cells with 2% less and more volume, with the shape and atoms relaxed", "program": "The DFT code, with our own scripts for the modes and their slopes", "known_error": "In our only test on a metal, Sb, the slope was nearly twice the measured one, while in 14 insulators without moments, half of 62 measured slopes, all under 10 cm⁻¹ per GPa, were met within 0.4."}, "notes": ["A Grüneisen parameter is −d ln ν/d ln V, and a slope is that times the frequency over the bulk modulus, both at zero pressure and 0 K.", "In our tests, two codes' Grüneisen parameters differed by up to 0.15 for lines above 170 cm⁻¹, and mostly by up to 0.4 for those from 90 to 150, and none under 90 was compared. For a line near 90 cm⁻¹ that pressure softens fast, they were −5.9 and −4.4.", "In our tests on 20 non-magnetic metals in r²SCAN, 1.5 times the k-points along each axis changed the highest line's Grüneisen parameter by 3% or less in 18, and by 10 and 14% in the other two.", "The k-points can move a metal's low modes far: in our tests a denser mesh raised one by half in one metal, and made a large imaginary one real in another."], "caution": "Some of these results are doubtful; see the notes after them.", "structure": {"cell": {"a": 3.058, "b": 9.949, "c": 7.819}, "sites": [["V", "4c", 0, 0.0413, 0.25], ["V", "8f", 0, 0.3702, 0.0484], ["Ge", "4c", 0, 0.7438, 0.25], ["C", "4a", 0, 0, 0]], "relaxed_in": "r²SCAN", "starting_structure": "a calculated one from the Materials Project"}, "values": {"highest_mode_slope_cm-1_per_GPa": 3.8, "highest_mode_gruneisen_parameter": 1.08, "least_gruneisen_parameter_of_modes_from_50_cm-1": 0.7, "modes": [{"frequency_cm-1": 140, "symmetry": "B1u", "allowed_in": "infrared", "gruneisen_parameter": 1.3, "slope_cm-1_per_GPa": 0.9, "kinetic_energy_and_motion": "V 81%"}, {"frequency_cm-1": 152, "symmetry": "B1g", "allowed_in": "Raman", "gruneisen_parameter": 1.1, "slope_cm-1_per_GPa": 0.8, "kinetic_energy_and_motion": "Ge 62%, V 38%"}, {"frequency_cm-1": 160, "symmetry": "Ag", "allowed_in": "Raman", "gruneisen_parameter": 0.7, "slope_cm-1_per_GPa": 0.5, "kinetic_energy_and_motion": "Ge 64%, V 36%"}, {"frequency_cm-1": 184, "symmetry": "B3g", "allowed_in": "Raman", "gruneisen_parameter": 2.55, "slope_cm-1_per_GPa": 2.3, "kinetic_energy_and_motion": "Ge 55%, V 45%"}, {"frequency_cm-1": 193, "symmetry": "Au", "allowed_in": "neither Raman nor infrared", "gruneisen_parameter": 1.64, "slope_cm-1_per_GPa": 1.5, "kinetic_energy_and_motion": "V 90%"}, {"frequency_cm-1": 201, "symmetry": "B1u", "allowed_in": "infrared", "gruneisen_parameter": 1.06, "slope_cm-1_per_GPa": 1.0, "kinetic_energy_and_motion": "V 77%"}, {"frequency_cm-1": 221, "symmetry": "B3g", "allowed_in": "Raman", "gruneisen_parameter": 1.89, "slope_cm-1_per_GPa": 2.0, "kinetic_energy_and_motion": "V 88%"}, {"frequency_cm-1": 222, "symmetry": "B2u", "allowed_in": "infrared", "gruneisen_parameter": 2.09, "slope_cm-1_per_GPa": 2.2, "kinetic_energy_and_motion": "V 87%"}, {"frequency_cm-1": 222, "symmetry": "Ag", "allowed_in": "Raman", "gruneisen_parameter": 1.96, "slope_cm-1_per_GPa": 2.1, "kinetic_energy_and_motion": "V 97%"}, {"frequency_cm-1": 230, "symmetry": "B2u", "allowed_in": "infrared", "gruneisen_parameter": 1.5, "slope_cm-1_per_GPa": 1.7, "kinetic_energy_and_motion": "V 88%"}, {"frequency_cm-1": 230, "symmetry": "B2g", "allowed_in": "Raman", "gruneisen_parameter": 2.46, "slope_cm-1_per_GPa": 2.7, "kinetic_energy_and_motion": "V 100%"}, {"frequency_cm-1": 234, "symmetry": "B1g", "allowed_in": "Raman", "gruneisen_parameter": 1.99, "slope_cm-1_per_GPa": 2.2, "kinetic_energy_and_motion": "V 98%"}, {"frequency_cm-1": 240, "symmetry": "B3u", "allowed_in": "infrared", "gruneisen_parameter": 2.24, "slope_cm-1_per_GPa": 2.6, "kinetic_energy_and_motion": "Ge 66%, V 33%"}, {"frequency_cm-1": 252, "symmetry": "B3u", "allowed_in": "infrared", "gruneisen_parameter": 1.69, "slope_cm-1_per_GPa": 2.0, "kinetic_energy_and_motion": "V 92%"}, {"frequency_cm-1": 260, "symmetry": "B1g", "allowed_in": "Raman", "gruneisen_parameter": 2.34, "slope_cm-1_per_GPa": 2.9, "kinetic_energy_and_motion": "V 64%, Ge 36%"}, {"frequency_cm-1": 271, "symmetry": "Ag", "allowed_in": "Raman", "gruneisen_parameter": 2.17, "slope_cm-1_per_GPa": 2.9, "kinetic_energy_and_motion": "V 78%, Ge 22%"}, {"frequency_cm-1": 272, "symmetry": "B2u", "allowed_in": "infrared", "gruneisen_parameter": 2.06, "slope_cm-1_per_GPa": 2.7, "kinetic_energy_and_motion": "V 50%, Ge 49%"}, {"frequency_cm-1": 287, "symmetry": "B3g", "allowed_in": "Raman", "gruneisen_parameter": 2.06, "slope_cm-1_per_GPa": 2.9, "kinetic_energy_and_motion": "V 73%, Ge 27%"}, {"frequency_cm-1": 303, "symmetry": "B1u", "allowed_in": "infrared", "gruneisen_parameter": 2.01, "slope_cm-1_per_GPa": 3.0, "kinetic_energy_and_motion": "Ge 51%, V 49%"}, {"frequency_cm-1": 329, "symmetry": "Ag", "allowed_in": "Raman", "gruneisen_parameter": 2.11, "slope_cm-1_per_GPa": 3.4, "kinetic_energy_and_motion": "V 88%"}, {"frequency_cm-1": 354, "symmetry": "B3g", "allowed_in": "Raman", "gruneisen_parameter": 1.7, "slope_cm-1_per_GPa": 2.9, "kinetic_energy_and_motion": "V 94%"}, {"frequency_cm-1": 616, "symmetry": "B3u", "allowed_in": "infrared", "gruneisen_parameter": 1.11, "slope_cm-1_per_GPa": 3.3, "kinetic_energy_and_motion": "C 90%; stretches V–C"}, {"frequency_cm-1": 629, "symmetry": "Au", "allowed_in": "neither Raman nor infrared", "gruneisen_parameter": 1.1, "slope_cm-1_per_GPa": 3.4, "kinetic_energy_and_motion": "C 90%; stretches V–C"}, {"frequency_cm-1": 654, "symmetry": "B1u", "allowed_in": "infrared", "gruneisen_parameter": 1.02, "slope_cm-1_per_GPa": 3.2, "kinetic_energy_and_motion": "C 90%; stretches V–C"}, {"frequency_cm-1": 664, "symmetry": "B2u", "allowed_in": "infrared", "gruneisen_parameter": 1.05, "slope_cm-1_per_GPa": 3.4, "kinetic_energy_and_motion": "C 90%; stretches V–C"}, {"frequency_cm-1": 698, "symmetry": "B2u", "allowed_in": "infrared", "gruneisen_parameter": 1.03, "slope_cm-1_per_GPa": 3.5, "kinetic_energy_and_motion": "C 99%; stretches V–C"}, {"frequency_cm-1": 724, "symmetry": "B1u", "allowed_in": "infrared", "gruneisen_parameter": 1.08, "slope_cm-1_per_GPa": 3.8, "kinetic_energy_and_motion": "C 81%, V 19%; stretches V–C"}], "bulk_modulus_GPa": 207, "percent_change_of_axes_for_1_percent_of_volume": {"a": 0.26, "b": 0.52, "c": 0.22}}, "ground_state": {"method": "r²SCAN", "program": "dft", "energy_above_hull_meV_per_atom": 0, "magnetic_order": "none"}, "notes_on_the_results": {"notes": ["If it's really a metal, free electrons largely hide the infrared lines.", "A separate calculation of its harmonic spectrum, by frozen waves, found no imaginary mode at its own wavevectors."]}, "run_times": {"this_property": ["r²SCAN relaxation in a fixed cell, 8 runs (10 atoms, 800 k-points): from 15 s (2 steps) to 27 s (4 steps) on 16 vCPUs (AMD EPYC), summing to 2.6 min.", "r²SCAN DFPT Γ-point phonons with their ground state, 3 runs (10 atoms, 800 k-points): 17 to 19 min each on 16 vCPUs (AMD EPYC), summing to 54 min.", "Together these used 15 vCPU-hours."]}}